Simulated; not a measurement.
{"material": "amorphous Hf₀.₉B₀.₁O₁.₉₅ on Si", "family": "amorphous insulators on silicon, germanium and other cubic channels", "design": {"channel": "Si", "host": "Hf", "guest": "B", "share": 0.1, "nitrogen": 0}, "what": "band alignment of amorphous Hf₀.₉B₀.₁O₁.₉₅ and Si(001), as the mean of 10 stacks", "method": "A stack is periodic, with two abrupt interfaces on Si(001), and has no native oxide, interlayer, hydrogen or fixed charge. The insulator has just enough extra anions to take the electrons of the faces' cut bonds. The insulator was melted and quenched between the faces by the learned potential PET-MAD, with every mass set to 25 u, under restraints that keep the channel whole, its back bonds free of anions, the anions apart and the film unpolarised. Then r²SCAN relaxed it for up to about eight steps at one k-point, with the channel's inner planes held, and lined up the two sides by the potentials at their atoms. The insulator's edges are medians over 6 cells of the glass alone, which PET-MAD quenched and r²SCAN relaxed. They are from PBE0 with 1/ε∞ of exact exchange, in one snapshot of PET-MAD's zero-point and 300 K vibrations. The channel's edges are HSE06's at r²SCAN's lattice, with the valence edge raised as spin–orbit coupling raises r²SCAN's. The code is our DFT code, but for the channel's lattice and spin–orbit shift and the glass's ε∞, which are VASP's. The optical permittivity is from r²SCAN in VASP.", "check_against_measurements": {"summary": "This method failed its check, against internal photoemission from one group on 12 channels and photoemission from seven groups on silicon. Between channels, a change in the insulator's conduction edge over the channel's valence edge was 0.68 eV off (root mean square), where 0.5 was allowed and predicting no change gives 0.70. A change of insulator was 0.69 eV off for electrons, against 0.64, and 0.87 for holes, against 0.92. Without silica, both were about twice as far off as predicting no change. Against internal photoemission, the conduction edges of insulators other than silica lay 0.5 eV too low on silicon, on average, and 0.5 eV too high on germanium. Barriers for holes were 0.7 eV too high on average, and Al₂O₃'s and HfO₂'s on silicon 0.9 to 2.3 eV too high. Nine of the alloy channels weren't compared, SiGe among them. The channel's gap, which the barrier for electrons subtracts, is unchecked, as are the density, the permittivity and the bonds.", "properties": {}}, "caveats": ["The potential feels no long-range field, and it sets where the ions near the interface end up, and so the interface's dipole. Melting eight pairs again in r²SCAN moved their mean barriers by up to 0.7 eV, and the standard errors leave that out.", "A stack has a gap if r²SCAN gives it over 0.3 eV at its one k-point. The others are averaged in, and the mean is unsound if they are the majority.", "By our own rule, a cell is partly crystallised if its cations' strongest Bragg peak is over half a perfect crystal's. Glassy ones have 0.15 to 0.4 of it, and some lie between.", "The hybrid's gaps of these glasses can miss those of real films by about 2 eV either way. Silica's is 9.9 eV against a measured 8.9 (Afanas'ev and Stesmans, 2000)."], "against_photoemission": "This very pair wasn't compared. In the check's HfO₂ on Si, the insulator's conduction edge over the channel's valence edge is 0.65 eV below the median of 3 series of measurements (whose values span 0.1 eV), and the barrier for holes is 1.12 eV above the median of 6 series of measurements (whose values span 0.6 eV). In the check's Hf₀.₉Si₀.₁O₂ on Si, the insulator's conduction edge over the channel's valence edge is 0.25 eV below one group's measured value, and the barrier for holes is 0.63 eV above one group's measured value. This design may miss by another amount.", "percent_of_stacks_with_a_gap": 100.0, "channel_gap_ev": 1.117, "values": {"electron_barrier_ev": 1.274, "hole_barrier_ev": 3.879, "insulator_gap_ev": 6.269, "density_g_cm3": 8.177, "optical_permittivity": 3.828}, "standard_errors_of_sampling": {"electron_barrier_ev": 0.079, "hole_barrier_ev": 0.086, "insulator_gap_ev": 0.069, "density_g_cm3": 0.143, "optical_permittivity": 0.072}, "standard_deviation_between_stacks_ev": 0.178, "with_the_glass_edges_from": {"r2scan": {"electron_barrier_ev": 0.681, "hole_barrier_ev": 2.848}, "hse06": {"electron_barrier_ev": 1.017, "hole_barrier_ev": 3.566}, "dielectric_dependent_pbe0_at_rest": {"electron_barrier_ev": 1.428, "hole_barrier_ev": 4.027}}, "partly_crystallised_but_counted_with_the_rest": {"stacks": "0 of 10", "cells_of_the_glass": "1 of 6"}, "definitions": "The barrier for holes is the channel's valence edge less the insulator's, and that for electrons is the insulator's conduction edge less the channel's. By our own rule, the glass's valence edge passes over one filled level for every 20 anions, which in oxides usually puts it 0.2 to 0.7 eV under the highest, and with nitrogen can put it further. Its conduction edge passes over up to as many empty levels that are spread over fewer than ten atoms.", "run_times": ["r²SCAN and HSE06 on the channel's crystal in our DFT code (8 atoms): 26 s on 16 vCPUs (Intel Xeon).", "melt, quench and vibrations of the glass with PET-MAD, 6 runs (103 atoms): 1,745 to 2,161 s each on 4 vCPUs (AMD EPYC).", "r²SCAN relaxation of the glass in our DFT code, 6 runs (103 atoms): 133 to 695 s each on 16 vCPUs (AMD EPYC, Intel Xeon).", "levels of the glass in our DFT code, once with HSE06 and twice with dielectric-dependent PBE0, 6 runs (103 atoms): 471 to 980 s each on 16 vCPUs (AMD EPYC).", "melt and quench of the insulator on the channel with PET-MAD, 10 runs (216 atoms): 718 to 1,140 s each on 16 vCPUs (Intel Xeon).", "r²SCAN relaxation of the stack in our DFT code, 10 runs (216 atoms): 165 to 324 s each on 16 vCPUs (AMD EPYC, Intel Xeon)."]}